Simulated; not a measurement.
{"formula": "Ba2PdPtBi4", "space_group": "Amm2", "property": "orbital make-up of the electronic states", "method": {"name": "r²SCAN+rVV10, with Löwdin's projections of the states", "program": "our DFT code", "known_error": "In our tests on 61 crystals, our DFT code and VASP agreed within 0.05 eV on a centre and 1 point on a share nine times in ten, but another choice of orbitals often changes a share by 10 to 60% of itself, and typically moves a centre by 0.1 eV, or by 0.3 for an early metal's d and 0.7 for a metal's p."}, "notes": ["Our DFT code projects the states on free atoms' orbitals, made orthogonal by Löwdin's method, and our own script averages over energy, so counts and shares are approximate.", "A shell's centre is the mean energy of the middle 80% of its filled states, over all its element's atoms, and its marks are the means around their 10% and 90% points. Its count includes its share of the bonds, so a formally empty shell has one too.", "Energies are from the Fermi level, and states are counted down to −12 eV, or −17 for Ba 5p, Bi 6s and Bi 6p. A shell may have gaps between its marks, so its centre is a mean and needn't be a level. Weight in a distant band can pull a mark far out, and the centre too.", "Densities of states are of both spins, and are converged to about 5%, except beside narrow peaks and in dips. Those at the Fermi level are averaged over about 0.1 eV, so beside a steep edge they take in its tail.", "The rest of the states lies in shells that aren't named, such as most elements' outer s, or in no orbital, as between the atoms. Most metals' empty p shells aren't projected on, so their neighbours' counts and shares take in part of that weight.", "The empty d shell of Ba is projected on for the shares, and not for the counts.", "The d shell of Ba is wide enough to take in part of the neighbours' states, so its weight at the Fermi level can be too high.", "These states are calculated without spin–orbit coupling, which would split Ba 5p, Bi 6p and Pt 5d."], "structure": {"cell": {"a": 5.131, "b": 4.996, "c": 19.051}, "sites": [["Ba", "2a", 0, 0, 0], ["Ba", "2b", 0.5, 0, 0.2148], ["Pd", "2a", 0, 0, 0.7951], ["Pt", "2b", 0.5, 0, 0.4198], ["Bi", "2a", 0, 0, 0.3593], ["Bi", "2a", 0, 0, 0.6525], ["Bi", "2b", 0.5, 0, 0.5629], ["Bi", "2b", 0.5, 0, 0.8556]], "relaxed_in": "r²SCAN+rVV10", "starting_structure": "a calculated one from the Open Quantum Materials Database"}, "values": {"filled_shells": {"Ba 5p": {"electrons_per_atom": 6.0, "centre_eV": -14.1, "lower_mark_eV": -14.3, "upper_mark_eV": -13.6}, "Pd 4d": {"electrons_per_atom": 9.4, "centre_eV": -3.2, "lower_mark_eV": -4.3, "upper_mark_eV": -1.8}, "Pt 5d": {"electrons_per_atom": 9.2, "centre_eV": -3.3, "lower_mark_eV": -4.6, "upper_mark_eV": -1.6}, "Bi 6s": {"electrons_per_atom": 1.8, "centre_eV": -11.16, "lower_mark_eV": -12.4, "upper_mark_eV": -6.3}, "Bi 6p": {"electrons_per_atom": 3.7, "centre_eV": -2.84, "lower_mark_eV": -5.8, "upper_mark_eV": -0.7}}, "states_at_the_fermi_level_per_eV_per_atom": 0.34, "mean_states_per_eV_per_atom_in_ranges_from_the_fermi_level": {"−1.5 to 0 eV": 0.54, "−0.3 to 0 eV": 0.38, "0 to 0.3 eV": 0.33, "0 to 1.5 eV": 0.43}, "shares_at_the_fermi_level_percent": {"Bi 6p": 54, "Ba 5d": 19, "Pt 5d": 9, "Pd 4d": 7, "Bi 6s": 4, "the rest": 7}, "states_at_the_fermi_level_per_eV_per_atom_of_its_element": {"Ba 5d": 0.26, "Pd 4d": 0.18, "Pt 5d": 0.23, "Bi 6s": 0.027, "Bi 6p": 0.36}}, "ground_state": {"method": "r²SCAN+rVV10", "program": "our DFT code", "energy_above_hull_meV_per_atom": 2, "magnetic_order": "none"}, "notes_on_the_results": {"notes": ["Within 1.5 eV of the Fermi level the density of states, per eV and atom and averaged over about 0.1 eV, is highest (0.87) at −1.40 eV. Within 1.5 eV of the Fermi level it is lowest (0.32) at +0.05 eV."]}, "run_times": {"this_property": ["Our DFT code, r²SCAN+rVV10 single point with density of states, 2 runs (8 atoms, 448 k-points, 2,548-point k-mesh for the density of states): 94 s each on 16 vCPUs (AMD EPYC).", "Of these, the runs added for the analysis of the shells (methods run: r²SCAN+rVV10) used 25 vCPU-minutes.", "Of these, the runs added for the analysis of the Fermi level (methods run: r²SCAN+rVV10) used 25 vCPU-minutes.", "A calculation may also rest on runs that weren't added for it."]}}